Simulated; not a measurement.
{"series": "Na in the voids of amorphous alloys that are about half Co", "what_changes": "the other metal", "about": "These values are gathered from the members' own records, and the series may have further members that aren't given here. A pair of members is compared in the methods that have both. The methods disagree on it if two put it in opposite orders, each by more than any stated margin, and it's otherwise too close to tell if one is within that margin. Signs are counted likewise. A percentage is null where the mean size is within the margin. Agreement between methods doesn't show that they're right.", "quantities": [{"quantity": "the mean solution energy of an extra atom that was put into a void, against its element, in eV", "methods_and_checks": ["Plane-wave PAW DFT, on paths that a learned potential proposed, in cells of 100 to 120 atoms that learned potentials quenched. The other methods are single points on them, and PBEsol's and RPBE's are scaled to their own volumes. This missed its check. In 16 scored cases in glasses of metals alone, the main method's mean barrier was on average 48% from the measured activation energy of diffusion (Hahn et al., 1987; Dörner and Mehrer, 1991; Sharma et al., 1994; Faupel et al., 2003; Rigoni et al., 2024), and too low in all, where our mark was 20%. So these single hops' barriers and rates shouldn't be taken for those of long-range diffusion. Changes between guests in one glass were off by a mean of 0.18 eV, or 65% of their measured size, and 8 of the 8 over 0.3 eV had the right sign. Ag's mean barrier in CuZr was 32% over a doubtful measurement that we had set aside beforehand. No solution energy was checked. Sites differ, so in nitrides and carbides a case's mean solution energy has a standard error of about 0.24 eV (34% of its typical size), and its mean barrier one of 0.23 eV (18%). In other hosts those are 0.16 eV (26%) and 0.18 eV (16%)."], "members": [{"member": "amorphous Co₅₀Ti₅₀"}, {"member": "amorphous Co₅₀Zr₅₀"}, {"member": "amorphous Co₅₀Ta₅₀"}, {"member": "amorphous Co₅₅W₄₅"}]}, {"quantity": "the mean barrier of the lowest single hop that was found from where it came to rest, in eV", "methods_and_checks": ["Plane-wave PAW DFT, on paths that a learned potential proposed, in cells of 100 to 120 atoms that learned potentials quenched. The other methods are single points on them, and PBEsol's and RPBE's are scaled to their own volumes. This missed its check. In 16 scored cases in glasses of metals alone, the main method's mean barrier was on average 48% from the measured activation energy of diffusion (Hahn et al., 1987; Dörner and Mehrer, 1991; Sharma et al., 1994; Faupel et al., 2003; Rigoni et al., 2024), and too low in all, where our mark was 20%. So these single hops' barriers and rates shouldn't be taken for those of long-range diffusion. Changes between guests in one glass were off by a mean of 0.18 eV, or 65% of their measured size, and 8 of the 8 over 0.3 eV had the right sign. Ag's mean barrier in CuZr was 32% over a doubtful measurement that we had set aside beforehand. No solution energy was checked. Sites differ, so in nitrides and carbides a case's mean solution energy has a standard error of about 0.24 eV (34% of its typical size), and its mean barrier one of 0.23 eV (18%). In other hosts those are 0.16 eV (26%) and 0.18 eV (16%)."], "members": [{"member": "amorphous Co₅₀Ti₅₀"}, {"member": "amorphous Co₅₀Zr₅₀"}, {"member": "amorphous Co₅₀Ta₅₀"}, {"member": "amorphous Co₅₅W₄₅"}]}, {"quantity": "the mean energy at that hop's top, against the guest's element, in eV", "methods_and_checks": ["Plane-wave PAW DFT, on paths that a learned potential proposed, in cells of 100 to 120 atoms that learned potentials quenched. The other methods are single points on them, and PBEsol's and RPBE's are scaled to their own volumes. This missed its check. In 16 scored cases in glasses of metals alone, the main method's mean barrier was on average 48% from the measured activation energy of diffusion (Hahn et al., 1987; Dörner and Mehrer, 1991; Sharma et al., 1994; Faupel et al., 2003; Rigoni et al., 2024), and too low in all, where our mark was 20%. So these single hops' barriers and rates shouldn't be taken for those of long-range diffusion. Changes between guests in one glass were off by a mean of 0.18 eV, or 65% of their measured size, and 8 of the 8 over 0.3 eV had the right sign. Ag's mean barrier in CuZr was 32% over a doubtful measurement that we had set aside beforehand. No solution energy was checked. Sites differ, so in nitrides and carbides a case's mean solution energy has a standard error of about 0.24 eV (34% of its typical size), and its mean barrier one of 0.23 eV (18%). In other hosts those are 0.16 eV (26%) and 0.18 eV (16%)."], "members": [{"member": "amorphous Co₅₀Ti₅₀"}, {"member": "amorphous Co₅₀Zr₅₀"}, {"member": "amorphous Co₅₀Ta₅₀"}, {"member": "amorphous Co₅₅W₄₅"}]}]}